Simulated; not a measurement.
{"formula": "Cr2Pd9In", "space_group": "P4/mmm", "property": "magnetic moments under pressure", "method": {"name": "r²SCAN, from cells of slightly less and more volume with the shape and atoms relaxed, at 0 K", "program": "dft", "known_error": "In our tests of r²SCAN on three strongly magnetic metals, the net moment's fall with pressure was within 12% of the measured one in two of them, but three times too small in YFe₂, and in 29 crystals whose d ln m/d ln V was 1 or more, another meta-GGA found no magnetic order in half, and typically differed by a factor of two in the rest."}, "notes": ["The remaining notes are on the crystal's structure and ground state.", "r²SCAN puts the magnetic metals Cr, Fe and Co too low in energy beside many of their compounds, so one that has been made can seem unstable, most of all where that element is among its competing phases.", "r²SCAN can give a metal moments that are too large, or that the real one lacks, and can choose the wrong order."], "structure": {"cell": {"a": 3.925, "c": 11.797}, "sites": [["Cr", "2g", 0, 0, 0.3373], ["Pd", "1c", 0.5, 0.5, 0], ["Pd", "2e", 0, 0.5, 0.5], ["Pd", "2h", 0.5, 0.5, 0.3374], ["Pd", "4i", 0, 0.5, 0.174], ["In", "1a", 0, 0, 0]], "relaxed_in": "r²SCAN", "starting_structure": "a calculated one from the Alexandria database"}, "values": {"log_moment_slope_with_log_volume": 0.57, "hydrostatic_bulk_modulus_GPa": 165}, "ground_state": {"method": "r²SCAN", "program": "dft", "energy_above_hull_meV_per_atom": 10, "magnetic_order": "antiferromagnetic"}, "notes_on_the_results": {"notes": ["With 2% less and more volume (steps of 0.02 in ln V), and the shape and atoms relaxed, in the same magnetic order, the pressure changes by +3.48 and −3.13 GPa, which is a bulk modulus of 165 GPa. Each 1% of volume changes a by 0.33% and c by 0.34%.", "The integral of the spin density's size, which is 0.67 μB per atom, changes by −1.16% when squeezed and by +1.13% when stretched, so d ln m/d ln V is 0.57."]}, "run_times": {"this_property": ["r²SCAN relaxation in a fixed cell, 7 runs (24 atoms, 243 k-points, spin-polarised): from 40 s (1 step) to 2.2 min (4 steps) on 16 vCPUs, summing to 8.2 min."]}}